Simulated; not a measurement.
{"formula": "Sc2SnSe", "space_group": "Pmmn", "property": "Mössbauer parameters", "of": {"nucleus": "119Sn"}, "method": {"name": "r²SCAN", "program": "dft", "known_error": "In our tests its isomer shifts missed 27 measured ones by 0.12 mm/s on average, and its splittings were typically a quarter off, and too large for tin(II)."}, "notes": ["The parameters are for atoms at rest. Velocities are for the γ ray of 23.87 keV. The splitting has the sign of eQVzz, for the excited level's tabulated quadrupole moment Q of −132 mb (Stone, IAEA, INDC(NDS)-0833, 2021).", "The isomer shift is against CaSnO₃ or SnO₂, from the density at the nucleus by a straight line that is fitted to the measured shifts of 27 sites. How well it ranks similar crystals hasn't been tested.", "Spin–orbit coupling is left out, which can move the gradients at and beside Sn. In our tests it moved some heavy elements' by next to nothing, and Bi's in Bi₂Se₃ by over half."], "structure": {"origin_choice": 2, "cell": {"a": 3.847, "b": 5.745, "c": 8.303}, "sites": [["Sc", "2a", 0.25, 0.25, 0.1179], ["Sc", "2a", 0.25, 0.25, 0.641], ["Sn", "2b", 0.25, 0.75, 0.624], ["Se", "2b", 0.25, 0.75, 0.117]], "relaxed_in": "r²SCAN", "starting_structure": "a calculated one from the Alexandria database"}, "values": {"sites": {"Sn": {"isomer_shift_mm_per_s": 1.97, "quadrupole_splitting_mm_per_s": -0.95, "Vzz_1e21_V_per_m2": 10.8, "asymmetry": 0.59, "Vzz_axis": "along a"}}}, "ground_state": {"method": "r²SCAN", "program": "dft", "energy_above_hull_meV_per_atom": 68, "magnetic_order": "none"}, "notes_on_the_results": {"notes": ["By Löwdin's projections, Sn's valence shell holds 1.48 s and 3.36 p electrons, of which the p orbital along the axis of Vzz holds 1.03 electrons, and the two across it 1.17 each on average. These counts move charge from anions to cations, so they compare only between sites with like neighbours, and to about 0.03 electron. In our tests an imbalance of under 0.2 electron followed the gradient poorly. In a few test crystals an s electron was worth about +3.6 mm/s of shift, and a p electron −0.4."]}, "run_times": {"this_property": ["r²SCAN single point with electric field gradients, 2 runs (8 atoms): 16 s (1,056 k-points) and 31 s (2,100 k-points) on 16 vCPUs (Intel Xeon).", "r²SCAN single point (8 atoms, 490 k-points): 51 s on 4 vCPUs (Intel Xeon).", "Together these used 16 vCPU-minutes."]}}